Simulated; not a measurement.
{"formula": "In2AlN3", "space_group": "Cmc2_1", "property": "elastic stiffness", "method": {"name": "r²SCAN, from the stresses under strains of about 1% with the atoms relaxed, at 0 K", "program": "dft", "known_error": "In our tests of r²SCAN on semiconductors and insulators without moments, the bulk modulus was typically 6% from the measured one (167 crystals), and the shear modulus 4%, mostly too high (57)."}, "notes": ["The constants are the independent ones, in Voigt's notation, with x along a and y in the plane of a and b.", "The first three moduli are a polycrystal's, as Hill's means of Reuss's and Voigt's bounds, and they give the sound speeds and the Debye temperature. The hydrostatic bulk modulus is a single crystal's, in the limit of zero pressure. The minimum conductivity is Cahill's estimate of what vibrations alone would carry in the same solid fully disordered, at high temperature, and isn't the crystal's.", "An elastically stable crystal can still have unstable vibrations.", "The remaining notes are on the crystal's structure and ground state.", "The gap in r²SCAN is typically 20 to 30% too narrow, by our tests."], "structure": {"cell": {"a": 10.206, "b": 5.874, "c": 5.442}, "sites": [["In", "8b", 0.1619, 0.1736, 0], ["Al", "4a", 0, 0.341, 0.4976], ["N", "4a", 0, 0.3681, 0.1488], ["N", "8b", 0.1512, 0.1817, 0.601]], "relaxed_in": "r²SCAN", "starting_structure": "a calculated one from the Alexandria database"}, "values": {"bulk_modulus_GPa": 162, "shear_modulus_GPa": 77.5, "young_modulus_GPa": 201, "poisson_ratio": 0.29, "elastically_stable": true, "elastic_constants_GPa": {"C11": 280, "C12": 121, "C13": 97.1, "C22": 273, "C23": 98.8, "C33": 275, "C44": 72.0, "C55": 69.9, "C66": 77.0}, "density_g_per_cm3": 6.08, "hydrostatic_bulk_modulus_GPa": 162, "bulk_modulus_bounds_GPa": [162, 162], "shear_modulus_bounds_GPa": [77.1, 77.9], "universal_anisotropy_index": 0.05, "bulk_over_shear_modulus": 2.1, "young_moduli_along_x_y_z_GPa": [215, 207, 227], "linear_compressibilities_along_x_y_z_per_TPa": [1.93, 2.0, 2.24], "longitudinal_sound_speed_km_per_s": 6.61, "transverse_sound_speed_km_per_s": 3.57, "mean_sound_speed_km_per_s": 3.98, "debye_temperature_K": 497, "minimum_lattice_thermal_conductivity_W_per_m_K": 1.3}, "ground_state": {"method": "r²SCAN", "program": "dft", "energy_above_hull_meV_per_atom": 12, "magnetic_order": "none"}, "run_times": {"this_property": ["r²SCAN relaxation in a fixed cell for the elastic constants, 6 runs (12 atoms, 120 k-points): from 19 s (4 steps) to 26 s (5 steps) on 16 vCPUs (AMD EPYC), summing to 2.3 min."]}}